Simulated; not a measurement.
{"formula": "Mg2CuAl3", "space_group": "P6_3/mmc", "property": "orbital make-up of the electronic states", "method": {"name": "r²SCAN, with Löwdin's projections of the states", "program": "our DFT code", "known_error": "In our tests on 61 crystals, our DFT code and VASP agreed within 0.05 eV on a centre and 1 point on a share nine times in ten, but another choice of orbitals often changes a share by 10 to 60% of itself, and typically moves a centre by 0.1 eV, or by 0.3 for an early metal's d and 0.7 for a metal's p."}, "notes": ["Our DFT code projects the states on free atoms' orbitals, made orthogonal by Löwdin's method, and our own script averages over energy, so counts and shares are approximate.", "A shell's centre is the mean energy of the middle 80% of its filled states, over all its element's atoms, and its marks are the means around their 10% and 90% points. Its count includes its share of the bonds, so a formally empty shell has one too.", "Energies are from the Fermi level, and states are counted down to −12 eV, or −17 for Al 3p. A shell may have gaps between its marks, so its centre is a mean and needn't be a level. Weight in a distant band can pull a mark far out, and the centre too.", "Densities of states are of both spins, and are converged to about 5%, except beside narrow peaks and in dips. Those at the Fermi level are averaged over about 0.1 eV, so beside a steep edge they take in its tail."], "caution": "Some of these results are doubtful; see the notes after them.", "structure": {"cell": {"a": 5.337, "c": 8.186}, "sites": [["Mg", "4f", "1/3", "2/3", 0.0634], ["Cu", "2a", 0, 0, 0], ["Al", "6h", 0.8326, 0.6652, 0.25]], "relaxed_in": "r²SCAN", "starting_structure": "a calculated one from the Alexandria database"}, "values": {"filled_shells": {"Cu 3d": {"electrons_per_atom": 9.7, "centre_eV": -4.03, "lower_mark_eV": -4.7, "upper_mark_eV": -3.2}, "Al 3p": {"electrons_per_atom": 2.8, "centre_eV": -3.84, "lower_mark_eV": -7.6, "upper_mark_eV": -1.0}}, "states_at_the_fermi_level_per_eV_per_atom": 0.34, "mean_states_per_eV_per_atom_in_ranges_from_the_fermi_level": {"−1.5 to 0 eV": 0.3, "−0.3 to 0 eV": 0.27, "0 to 0.3 eV": 0.38, "0 to 1.5 eV": 0.36}, "shares_at_the_fermi_level_percent": {"Al 3p": 43, "Cu 3d": 5, "the rest": 52}, "states_at_the_fermi_level_per_eV_per_atom_of_its_element": {"Cu 3d": 0.1, "Al 3p": 0.29}}, "ground_state": {"method": "r²SCAN", "program": "our DFT code", "energy_above_hull_meV_per_atom": 15, "magnetic_order": "none"}, "notes_on_the_results": {"notes": ["Within 1.5 eV of the Fermi level the density of states, per eV and atom and averaged over about 0.1 eV, is highest (0.43) at +1.45 eV. Within 1.5 eV of the Fermi level it is lowest (0.25) at −0.25 eV.", "The rest of the states lies in shells that aren't named, such as most elements' outer s, or in no orbital, as between the atoms. At the Fermi level it is so large that the named shells are a poor description. Most metals' empty p shells aren't projected on, so their neighbours' counts and shares take in part of that weight."]}, "run_times": {"this_property": ["Our DFT code, r²SCAN single point with density of states (12 atoms, 320 k-points, 1,568-point k-mesh for the density of states): 12 s on 16 vCPUs (AMD EPYC)."]}}